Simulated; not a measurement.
{"formula": "Ag5TeO4", "space_group": "C2/m", "property": "Bader charges", "method": {"name": "r²SCAN, with Bader's analysis of the density", "program": "our DFT code", "known_error": "In our tests on over 100 crystals, our DFT code's and VASP's mean charges of an element differed by 0.01 e in the median, and by about 0.3 e at most, in perchlorates, where our DFT code's match a calculation with all the electrons."}, "notes": ["Sites are numbered by element in the order of the structure's list, and are given only where an element's atoms differ by 0.05 e or more.", "A Bader charge is not an oxidation state: in a salt it's usually smaller, and in an alloy it also counts how the atoms share the space.", "Our own script averages the atoms' charges, and gives any maximum of the density on a bond between two like atoms of a non-metal or metalloid to those atoms.", "Electrons between the atoms, as in an electride, count as an atom's unless the density has a maximum there.", "The values leave out spin–orbit coupling."], "structure": {"cell": {"a": 12.357, "b": 3.069, "c": 7.986, "beta": 103.69}, "sites": [["Ag", "2a", 0, 0, 0], ["Ag", "4i", 0.3127, 0, 0.7318], ["Ag", "4i", 0.3316, 0, 0.0944], ["Te", "2c", 0, 0, 0.5], ["O", "4i", 0.1488, 0, 0.4916], ["O", "4i", 0.4734, 0, 0.3315]], "relaxed_in": "r²SCAN", "starting_structure": "a calculated one from the Alexandria database"}, "values": {"mean_charges_e": {"Ag": 0.28, "Te": 3.27, "O": -1.17}, "charges_of_unlike_sites_e": {"Ag1": 0.13, "Ag2": 0.44, "Ag3": 0.19, "O1": -1.13, "O2": -1.21}, "mean_basin_volumes_Å3": {"Ag": 18.0, "Te": 9.2, "O": 12.0}}, "ground_state": {"method": "r²SCAN", "program": "our DFT code", "energy_above_hull_meV_per_atom": 83, "magnetic_order": "none"}, "run_times": {"this_property": ["Our DFT code, r²SCAN single point with Bader charges (10 atoms, 768 k-points): 16 s on 16 vCPUs (AMD EPYC)."]}}